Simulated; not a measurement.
{"formula": "AgIrVO6", "space_group": "P-31c", "property": "magnetic ground state among collinear orders", "method": {"name": "r²SCAN", "program": "dft", "known_error": "On oxides and halides that come out as metals without a U in our tests, it told rightly whether a magnet has a net moment or is an antiferromagnet in 25 of 44, and gave moments to 32 of 38 that have no magnetic order. Its competing phases and elements may have used any of our builds. Put on one zero, their energies agreed within 0.13 meV per atom in nine of ten, but about one magnetic run in fifty ended in another state."}, "notes": ["The moments are spins alone, and a site's is that within a sphere whose radius is about 0.4 of its atom's shortest bond. That holds only a third to three quarters of a 4d or 5d ion's spin.", "The values with spin–orbit coupling rest on a further run, with no atom moved and the spins started along c. All the others leave it out.", "Without a U, r²SCAN can turn an insulating oxide or halide with moments into a metal.", "The magnetic orders were compared without spin–orbit coupling, which is strong on Ir, and can change which is lowest.", "r²SCAN can give a metal moments that are too large, or that the real one lacks, and can choose the wrong order."], "caution": "Some of these results are doubtful; see the notes after them.", "values": {"magnetic_order": "antiferromagnetic", "kind_of_order_is_decided_in_this_method": true, "net_moment_μB_per_formula_unit": 0.0, "site_moments_μB": {"Ir": [0.82, -0.82], "V": [0.03, -0.03], "O": [0.16, -0.16, 0.12, -0.12, 0.1, -0.1]}, "with_spin_orbit": {"sizes_of_spin_moments_μB": {"Ir": 0.66, "O": 0.1}}, "without_it_on_the_same_k_points": {"sizes_of_spin_moments_μB": {"Ir": 0.82, "O": 0.13}}, "list_of_orders": [{"order": "the ground state's order (spins opposed in 2/3 of the Ir–Ir pairs at 5.07 Å and 1/3 at 5.50 Å)", "energy_meV_per_magnetic_atom": -22}, {"order": "spins opposed in 2/3 of the Ir–Ir pairs at 5.07 Å and 2/3 at 5.50 Å", "energy_meV_per_magnetic_atom": -13.1}, {"order": "spins opposed in none of the Ir–Ir pairs at 5.07 Å and all at 5.50 Å (0.6 μB on Ir)", "energy_meV_per_magnetic_atom": -11.1}, {"order": "spins opposed in none of the Ir–Ir pairs at 5.07 Å and half at 5.50 Å (0.6 μB on Ir)", "energy_meV_per_magnetic_atom": -2.4}, {"order": "parallel spins (0.6 μB on Ir)", "energy_meV_per_magnetic_atom": 0}]}, "structure": {"cell": {"a": 5.063, "c": 9.435}, "sites": [["Ag", "2b", 0, 0, 0], ["Ir", "2c", "1/3", "2/3", 0.25], ["V", "2d", "2/3", "1/3", 0.25], ["O", "12i", 0.0072, 0.3778, 0.6395]], "relaxed_in": "r²SCAN", "starting_structure": "a calculated one from the Alexandria database"}, "ground_state": {"method": "r²SCAN", "program": "dft", "energy_above_hull_meV_per_atom": 102}, "notes_on_the_results": {"notes": ["By their coarse meshes of k-points, the list's energies can be several meV off.", "Spins are opposed in 2/3 of the Ir–Ir pairs at 5.06 Å and in 1/3 at 5.55 Å. The spins form (100) layers 1.5 to 2.9 Å apart, two up and two down.", "This is the lowest state found from 16 collinear starts. The list's distances and energies, per Ir, are from rougher runs with fewer k-points, on the structure relaxed from parallel spins. With the two compared states relaxed and with the full k-points, this state lies 30 meV per Ir below parallel spins. The list leaves out the state without moments, which lies at +83.", "In its magnetic order, a distortion shifts atoms by up to 0.03 Å, which is averaged out in the structure that is given."]}}